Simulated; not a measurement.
{"formula": "CaCuSbSe3", "space_group": "P2_1/m", "property": "elastic stiffness", "method": {"name": "r²SCAN, from the stresses under strains of about 1% with the atoms relaxed, at 0 K", "program": "dft", "known_error": "In our tests of r²SCAN on semiconductors and insulators without moments, the bulk modulus was typically 6% from the measured one (167 crystals), and the shear modulus 4%, mostly too high (57)."}, "notes": ["The constants are the independent ones, in Voigt's notation, with x along a and y in the plane of a and b.", "The first three moduli are a polycrystal's, as Hill's means of Reuss's and Voigt's bounds, and they give the sound speeds and the Debye temperature. The hydrostatic bulk modulus is a single crystal's, in the limit of zero pressure. The minimum conductivity is Cahill's estimate of what vibrations alone would carry in the same solid fully disordered, at high temperature, and isn't the crystal's.", "An elastically stable crystal can still have unstable vibrations.", "The values leave out spin–orbit coupling.", "The remaining notes are on the crystal's structure and ground state.", "r²SCAN puts Cu's and Ag's filled d levels too high, so such a compound's gap is typically 0.6 to 1.1 eV too narrow, and can close.", "With spin–orbit coupling a gap in r²SCAN is usually too narrow, so it needn't be nearer the real one than the gap without."], "structure": {"cell": {"a": 8.451, "b": 4.002, "c": 8.804, "beta": 101.53}, "sites": [["Ca", "2e", 0.1745, 0.25, 0.2443], ["Cu", "2e", 0.073, 0.25, 0.5743], ["Sb", "2e", 0.6667, 0.25, 0.1598], ["Se", "2e", 0.1022, 0.25, 0.8702], ["Se", "2e", 0.5811, 0.25, 0.8341], ["Se", "2e", 0.7755, 0.25, 0.495]], "relaxed_in": "r²SCAN", "starting_structure": "a calculated one from the Alexandria database"}, "values": {"bulk_modulus_GPa": 45.7, "shear_modulus_GPa": 21.0, "young_modulus_GPa": 54.7, "poisson_ratio": 0.3, "elastically_stable": true, "elastic_constants_GPa": {"C11": 58.6, "C12": 27.6, "C13": 39.9, "C22": 106, "C23": 26.3, "C33": 72.1, "C44": 14.3, "C55": 18.7, "C66": 35.1, "C15": -6.7, "C25": -3.3, "C35": -5.7, "C46": -0.2}, "density_g_per_cm3": 5.26, "hydrostatic_bulk_modulus_GPa": 44.2, "bulk_modulus_bounds_GPa": [44.2, 47.1], "shear_modulus_bounds_GPa": [18.9, 23.1], "universal_anisotropy_index": 1.2, "bulk_over_shear_modulus": 2.17, "young_moduli_along_x_y_z_GPa": [34.1, 91.7, 44.3], "linear_compressibilities_along_x_y_z_per_TPa": [11.0, 5.18, 6.41], "longitudinal_sound_speed_km_per_s": 3.74, "transverse_sound_speed_km_per_s": 2.0, "mean_sound_speed_km_per_s": 2.23, "debye_temperature_K": 230, "minimum_lattice_thermal_conductivity_W_per_m_K": 0.51}, "ground_state": {"method": "r²SCAN", "program": "dft", "energy_above_hull_meV_per_atom": 84, "magnetic_order": "none"}, "run_times": {"this_property": ["r²SCAN relaxation in a fixed cell for the elastic constants, 9 runs (12 atoms, 180 k-points): from 11 s (2 steps) to 87 s (7 steps) on 16 vCPUs, summing to 7.2 min.", "r²SCAN single point for the elastic constants (12 atoms, 180 k-points): 7 s on 16 vCPUs (AMD EPYC).", "Together these used 2.0 vCPU-hours."]}}